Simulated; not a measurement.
{"series": "added H, on bare Si(100), with buckled dimers (p(2×2))", "what_changes": "the coverage", "about": "These values are gathered from the members' own records, and the series may have further members that aren't given here. A pair of members is compared in the methods that have both. The methods disagree on it if two put it in opposite orders, each by more than any stated margin, and it's otherwise too close to tell if one is within that margin. Signs are counted likewise. A percentage is null where the mean size is within the margin. Agreement between methods doesn't show that they're right.", "quantities": [{"quantity": "the mean energy of 1/2 H₂(g) → H(surface), in eV", "methods_and_checks": ["r²SCAN+rVV10, on the lowest structures that a search on learned potentials and DFT's relaxations found. A mean or a change counts from the starting surface. RPBE, rev-vdW-DF2 and HSE06 are single points on the r²SCAN+rVV10 structures and lattice, and of those only rev-vdW-DF2 has dispersion. The cell keeps the untreated lattice, so a modified layer can be strained. Energies have no zero-point, thermal or spin–orbit terms, and none is a barrier. Against measurements, r²SCAN+rVV10 overbound atoms on metals by a mean 12% of their bonds (28% for halogens), where RPBE erred by 5%, and its shifts of levels were off by 38%. Both missed our marks. No binding energy was checked on a semiconductor."], "members": [{"member": "1.7 per nm², or 1/4 for each (1×1) cell of the unreconstructed face", "note": "The added atoms lie on the surface, and break none of its back bonds.", "r²SCAN+rVV10": -1.05, "RPBE": -0.84, "rev-vdW-DF2": -0.91, "HSE06": -1.06}, {"member": "3.4 per nm², or 1/2 for each (1×1) cell of the unreconstructed face", "note": "The added atoms lie on the surface, and break none of its back bonds.", "r²SCAN+rVV10": -1.06, "RPBE": -0.86, "rev-vdW-DF2": -0.93, "HSE06": -1.07}, {"member": "5.1 per nm², or 3/4 for each (1×1) cell of the unreconstructed face", "note": "The added atoms lie on the surface, and break none of its back bonds.", "r²SCAN+rVV10": -1.07, "RPBE": -0.87, "rev-vdW-DF2": -0.93, "HSE06": -1.08}, {"member": "6.8 per nm², or 1 for each (1×1) cell of the unreconstructed face", "note": "The added atoms lie on the surface, and break none of its back bonds.", "r²SCAN+rVV10": -1.08, "RPBE": -0.88, "rev-vdW-DF2": -0.95, "HSE06": -1.09}, {"member": "8.5 per nm², or 5/4 for each (1×1) cell of the unreconstructed face", "note": "Back bonds broken in the cell: 1. Added atoms that lie beneath a neighbour: 0. Atoms other than H, N, O, S and halogens that lie over 1.2 Å from the starting places that they best match: 1 Si (up to 1.3 Å).", "r²SCAN+rVV10": -0.88, "RPBE": -0.69, "rev-vdW-DF2": -0.77, "HSE06": -0.88}, {"member": "10.2 per nm², or 3/2 for each (1×1) cell of the unreconstructed face", "note": "Back bonds broken in the cell: 2. Added atoms that lie beneath a neighbour: 0. Atoms other than H, N, O, S and halogens that lie over 1.2 Å from the starting places that they best match: 2 Si (up to 1.3 Å).", "r²SCAN+rVV10": -0.76, "RPBE": -0.58, "rev-vdW-DF2": -0.67, "HSE06": -0.75}, {"member": "13.5 per nm², or 2 for each (1×1) cell of the unreconstructed face", "note": "Back bonds broken in the cell: 5. Added atoms that lie beneath a neighbour: 0. Atoms other than H, N, O, S and halogens that lie over 1.2 Å from the starting places that they best match: 4 Si (up to 4.3 Å; 1 lifted by over 1.5 Å, and at most 2.8). New bonds among the surface's own atoms: 1 Si–Si.", "r²SCAN+rVV10": -0.56, "RPBE": -0.4, "rev-vdW-DF2": -0.48, "HSE06": -0.55}], "agreement": {"margin": 0.03, "all methods": {"on_each_member's_sign": {"agree": 7, "disagree": 0}, "on_each_pair's_order": {"agree": 15, "disagree": 0, "too_close_to_tell": 6}}, "RPBE against r²SCAN+rVV10": {"on_each_member's_sign": {"agree": 7, "disagree": 0}, "on_each_pair's_order": {"agree": 15, "disagree": 0, "too_close_to_tell": 6}, "mean_difference": 0.191, "mean_absolute_difference_as_percent_of_the_mean_size": 20.7, "mean_absolute_difference_in_changes_between_members_as_percent_of_their_mean_size": 8.5}, "rev-vdW-DF2 against r²SCAN+rVV10": {"on_each_member's_sign": {"agree": 7, "disagree": 0}, "on_each_pair's_order": {"agree": 15, "disagree": 0, "too_close_to_tell": 6}, "mean_difference": 0.117, "mean_absolute_difference_as_percent_of_the_mean_size": 12.7, "mean_absolute_difference_in_changes_between_members_as_percent_of_their_mean_size": 12.7}, "HSE06 against r²SCAN+rVV10": {"on_each_member's_sign": {"agree": 7, "disagree": 0}, "on_each_pair's_order": {"agree": 15, "disagree": 0, "too_close_to_tell": 6}, "mean_difference": -0.00286, "mean_absolute_difference_as_percent_of_the_mean_size": 0.9, "mean_absolute_difference_in_changes_between_members_as_percent_of_their_mean_size": 4.7}}}, {"quantity": "the rise of the vacuum level over the slab's inside, in eV", "methods_and_checks": [{"for": ["1.7 per nm², or 1/4 for each (1×1) cell of the unreconstructed face", "3.4 per nm², or 1/2 for each (1×1) cell of the unreconstructed face", "5.1 per nm², or 3/4 for each (1×1) cell of the unreconstructed face", "6.8 per nm², or 1 for each (1×1) cell of the unreconstructed face"], "about": "r²SCAN+rVV10, on the lowest structures that a search on learned potentials and DFT's relaxations found. A mean or a change counts from the starting surface. RPBE, rev-vdW-DF2 and HSE06 are single points on the r²SCAN+rVV10 structures and lattice, and of those only rev-vdW-DF2 has dispersion. The cell keeps the untreated lattice, so a modified layer can be strained. Energies have no zero-point, thermal or spin–orbit terms, and none is a barrier. Against measurements, r²SCAN+rVV10 overbound atoms on metals by a mean 12% of their bonds (28% for halogens), where RPBE erred by 5%, and its shifts of levels were off by 38%. Both missed our marks. No binding energy was checked on a semiconductor."}, {"for": ["8.5 per nm², or 5/4 for each (1×1) cell of the unreconstructed face", "10.2 per nm², or 3/2 for each (1×1) cell of the unreconstructed face", "13.5 per nm², or 2 for each (1×1) cell of the unreconstructed face"], "about": "r²SCAN+rVV10, on the lowest structures that a search on learned potentials and DFT's relaxations found. A mean or a change counts from the starting surface. RPBE, rev-vdW-DF2 and HSE06 are single points on the r²SCAN+rVV10 structures and lattice, and of those only rev-vdW-DF2 has dispersion. The cell keeps the untreated lattice, so a modified layer can be strained. Energies have no zero-point, thermal or spin–orbit terms, and none is a barrier. Against measurements, r²SCAN+rVV10 overbound atoms on metals by a mean 12% of their bonds (28% for halogens), where RPBE erred by 5%, and its shifts of levels were off by 38%. Both missed our marks. No binding energy was checked on a semiconductor. A rebuilt layer's shift of levels depends on the structure that its search ended in, which all the methods share. In 76 such layers a second search moved it by a mean 22% (0.24 eV) in r²SCAN+rVV10, and by up to 2 eV, with a change of sign. It moved 78 plain overlayers' shifts by a mean 4%, and seven of those by 0.05 to 0.5 eV."}], "members": [{"member": "1.7 per nm², or 1/4 for each (1×1) cell of the unreconstructed face", "r²SCAN+rVV10": -0.1, "RPBE": -0.08, "rev-vdW-DF2": -0.07, "HSE06": -0.1}, {"member": "3.4 per nm², or 1/2 for each (1×1) cell of the unreconstructed face", "r²SCAN+rVV10": -0.21, "RPBE": -0.16, "rev-vdW-DF2": -0.16, "HSE06": -0.2}, {"member": "5.1 per nm², or 3/4 for each (1×1) cell of the unreconstructed face", "r²SCAN+rVV10": -0.31, "RPBE": -0.24, "rev-vdW-DF2": -0.24, "HSE06": -0.3}, {"member": "6.8 per nm², or 1 for each (1×1) cell of the unreconstructed face", "r²SCAN+rVV10": -0.41, "RPBE": -0.32, "rev-vdW-DF2": -0.32, "HSE06": -0.39}, {"member": "8.5 per nm², or 5/4 for each (1×1) cell of the unreconstructed face", "r²SCAN+rVV10": -0.41, "RPBE": -0.32, "rev-vdW-DF2": -0.32, "HSE06": -0.39}, {"member": "10.2 per nm², or 3/2 for each (1×1) cell of the unreconstructed face", "r²SCAN+rVV10": -0.39, "RPBE": -0.31, "rev-vdW-DF2": -0.3, "HSE06": -0.37}, {"member": "13.5 per nm², or 2 for each (1×1) cell of the unreconstructed face", "r²SCAN+rVV10": -0.36, "RPBE": -0.28, "rev-vdW-DF2": -0.28, "HSE06": -0.33}], "agreement": {"margin": 0.03, "all methods": {"on_each_member's_sign": {"agree": 7, "disagree": 0}, "on_each_pair's_order": {"agree": 16, "disagree": 0, "too_close_to_tell": 5}}, "RPBE against r²SCAN+rVV10": {"on_each_member's_sign": {"agree": 7, "disagree": 0}, "on_each_pair's_order": {"agree": 17, "disagree": 0, "too_close_to_tell": 4}, "mean_difference": 0.0686, "mean_absolute_difference_as_percent_of_the_mean_size": 21.9, "mean_absolute_difference_in_changes_between_members_as_percent_of_their_mean_size": 21.3}, "rev-vdW-DF2 against r²SCAN+rVV10": {"on_each_member's_sign": {"agree": 7, "disagree": 0}, "on_each_pair's_order": {"agree": 17, "disagree": 0, "too_close_to_tell": 4}, "mean_difference": 0.0714, "mean_absolute_difference_as_percent_of_the_mean_size": 22.8, "mean_absolute_difference_in_changes_between_members_as_percent_of_their_mean_size": 19.9}, "HSE06 against r²SCAN+rVV10": {"on_each_member's_sign": {"agree": 7, "disagree": 0}, "on_each_pair's_order": {"agree": 16, "disagree": 0, "too_close_to_tell": 5}, "mean_difference": 0.0157, "mean_absolute_difference_as_percent_of_the_mean_size": 5.0, "mean_absolute_difference_in_changes_between_members_as_percent_of_their_mean_size": 8.5}}}, {"quantity": "the energy to take off SiH(g), in eV", "methods_and_checks": ["r²SCAN+rVV10. Each value is one local removal from the lowest structure that a search found, with ligands from within 5 Å. What stays behind was only relaxed, so a value is an upper bound, and can jump by several eV between members with the atom that was within reach and how well its hole heals. All the methods share those structures, so their agreement doesn't make such a jump a trend in etching. None has been checked against a measurement. RPBE, rev-vdW-DF2 and HSE06 are single points on the r²SCAN+rVV10 structures and lattice, and of those only rev-vdW-DF2 has dispersion. The cell keeps the untreated lattice, so a modified layer can be strained. Energies have no zero-point, thermal or spin–orbit terms, and none is a barrier."], "members": [{"member": "1.7 per nm², or 1/4 for each (1×1) cell of the unreconstructed face", "note": "Bonds cut: 3 Si–Si and 1 Si–H. It had none of its 1 ligand, and took 1 from other atoms.", "r²SCAN+rVV10": 6.46, "RPBE": 5.69, "rev-vdW-DF2": 6.03, "HSE06": 6.45}, {"member": "3.4 per nm², or 1/2 for each (1×1) cell of the unreconstructed face", "note": "Bonds cut: 3 Si–Si and 1 Si–H. It had none of its 1 ligand, and took 1 from other atoms.", "r²SCAN+rVV10": 6.56, "RPBE": 5.72, "rev-vdW-DF2": 6.1, "HSE06": 6.5}, {"member": "5.1 per nm², or 3/4 for each (1×1) cell of the unreconstructed face", "note": "Bonds cut: 3 Si–Si and 1 Si–H. It had none of its 1 ligand, and took 1 from other atoms.", "r²SCAN+rVV10": 6.71, "RPBE": 5.83, "rev-vdW-DF2": 6.22, "HSE06": 6.6}, {"member": "6.8 per nm², or 1 for each (1×1) cell of the unreconstructed face", "note": "Bonds cut: 3 Si–Si. It had 1 of its 1 ligand already. With the rest in its lowest known form it would be 6.76 eV in r²SCAN+rVV10.", "r²SCAN+rVV10": 6.92, "RPBE": 6.03, "rev-vdW-DF2": 6.48, "HSE06": 6.86}], "agreement": {"margin": 0.03, "all methods": {"on_each_member's_sign": {"agree": 4, "disagree": 0}, "on_each_pair's_order": {"agree": 5, "disagree": 0, "too_close_to_tell": 1}}, "RPBE against r²SCAN+rVV10": {"on_each_member's_sign": {"agree": 4, "disagree": 0}, "on_each_pair's_order": {"agree": 5, "disagree": 0, "too_close_to_tell": 1}, "mean_difference": -0.845, "mean_absolute_difference_as_percent_of_the_mean_size": 12.7, "mean_absolute_difference_in_changes_between_members_as_percent_of_their_mean_size": 26.1}, "rev-vdW-DF2 against r²SCAN+rVV10": {"on_each_member's_sign": {"agree": 4, "disagree": 0}, "on_each_pair's_order": {"agree": 6, "disagree": 0}, "mean_difference": -0.455, "mean_absolute_difference_as_percent_of_the_mean_size": 6.8, "mean_absolute_difference_in_changes_between_members_as_percent_of_their_mean_size": 13.1}, "HSE06 against r²SCAN+rVV10": {"on_each_member's_sign": {"agree": 4, "disagree": 0}, "on_each_pair's_order": {"agree": 6, "disagree": 0}, "mean_difference": -0.06, "mean_absolute_difference_as_percent_of_the_mean_size": 0.9, "mean_absolute_difference_in_changes_between_members_as_percent_of_their_mean_size": 19.6}}}, {"quantity": "the energy to take off SiH₂(g), in eV", "methods_and_checks": ["r²SCAN+rVV10. Each value is one local removal from the lowest structure that a search found, with ligands from within 5 Å. What stays behind was only relaxed, so a value is an upper bound, and can jump by several eV between members with the atom that was within reach and how well its hole heals. All the methods share those structures, so their agreement doesn't make such a jump a trend in etching. None has been checked against a measurement. RPBE, rev-vdW-DF2 and HSE06 are single points on the r²SCAN+rVV10 structures and lattice, and of those only rev-vdW-DF2 has dispersion. The cell keeps the untreated lattice, so a modified layer can be strained. Energies have no zero-point, thermal or spin–orbit terms, and none is a barrier."], "members": [{"member": "1.7 per nm², or 1/4 for each (1×1) cell of the unreconstructed face", "note": "Bonds cut: 3 Si–Si and 1 Si–H. It had 1 of its 2 ligands, and took 1 from other atoms.", "r²SCAN+rVV10": 6.5, "RPBE": 5.51, "rev-vdW-DF2": 5.81, "HSE06": 6.45}, {"member": "3.4 per nm², or 1/2 for each (1×1) cell of the unreconstructed face", "note": "Bonds cut: 3 Si–Si and 1 Si–H. It had 1 of its 2 ligands, and took 1 from other atoms.", "r²SCAN+rVV10": 6.58, "RPBE": 5.54, "rev-vdW-DF2": 5.88, "HSE06": 6.48}, {"member": "5.1 per nm², or 3/4 for each (1×1) cell of the unreconstructed face", "note": "Bonds cut: 3 Si–Si and 1 Si–H. It had 1 of its 2 ligands, and took 1 from other atoms.", "r²SCAN+rVV10": 6.6, "RPBE": 5.5, "rev-vdW-DF2": 5.88, "HSE06": 6.47}, {"member": "6.8 per nm², or 1 for each (1×1) cell of the unreconstructed face", "note": "Bonds cut: 3 Si–Si and 1 Si–H. It had 1 of its 2 ligands, and took 1 from other atoms.", "r²SCAN+rVV10": 6.8, "RPBE": 5.65, "rev-vdW-DF2": 6.06, "HSE06": 6.62}, {"member": "8.5 per nm², or 5/4 for each (1×1) cell of the unreconstructed face", "note": "Bonds cut: 2 Si–Si. It had 2 of its 2 ligands already.", "r²SCAN+rVV10": 4.85, "RPBE": 3.82, "rev-vdW-DF2": 4.35, "HSE06": 4.62}, {"member": "10.2 per nm², or 3/2 for each (1×1) cell of the unreconstructed face", "note": "Bonds cut: 2 Si–Si. It had 2 of its 2 ligands already.", "r²SCAN+rVV10": 4.84, "RPBE": 3.8, "rev-vdW-DF2": 4.35, "HSE06": 4.6}, {"member": "13.5 per nm², or 2 for each (1×1) cell of the unreconstructed face", "note": "Bonds cut: 1 Si–Si and 1 Si–H. It had 2 of its 2 ligands already.", "r²SCAN+rVV10": 2.87, "RPBE": 2.33, "rev-vdW-DF2": 2.62, "HSE06": 2.61}], "agreement": {"margin": 0.03, "all methods": {"on_each_member's_sign": {"agree": 7, "disagree": 0}, "on_each_pair's_order": {"agree": 17, "disagree": 0, "too_close_to_tell": 4}}, "RPBE against r²SCAN+rVV10": {"on_each_member's_sign": {"agree": 7, "disagree": 0}, "on_each_pair's_order": {"agree": 17, "disagree": 0, "too_close_to_tell": 4}, "mean_difference": -0.984, "mean_absolute_difference_as_percent_of_the_mean_size": 17.6, "mean_absolute_difference_in_changes_between_members_as_percent_of_their_mean_size": 12.1}, "rev-vdW-DF2 against r²SCAN+rVV10": {"on_each_member's_sign": {"agree": 7, "disagree": 0}, "on_each_pair's_order": {"agree": 19, "disagree": 0, "too_close_to_tell": 2}, "mean_difference": -0.584, "mean_absolute_difference_as_percent_of_the_mean_size": 10.5, "mean_absolute_difference_in_changes_between_members_as_percent_of_their_mean_size": 12.5}, "HSE06 against r²SCAN+rVV10": {"on_each_member's_sign": {"agree": 7, "disagree": 0}, "on_each_pair's_order": {"agree": 17, "disagree": 0, "too_close_to_tell": 4}, "mean_difference": -0.17, "mean_absolute_difference_as_percent_of_the_mean_size": 3.0, "mean_absolute_difference_in_changes_between_members_as_percent_of_their_mean_size": 5.9}}}, {"quantity": "the energy to take off SiH₄(g), in eV", "methods_and_checks": ["r²SCAN+rVV10. Each value is one local removal from the lowest structure that a search found, with ligands from within 5 Å. What stays behind was only relaxed, so a value is an upper bound, and can jump by several eV between members with the atom that was within reach and how well its hole heals. All the methods share those structures, so their agreement doesn't make such a jump a trend in etching. None has been checked against a measurement. RPBE, rev-vdW-DF2 and HSE06 are single points on the r²SCAN+rVV10 structures and lattice, and of those only rev-vdW-DF2 has dispersion. The cell keeps the untreated lattice, so a modified layer can be strained. Energies have no zero-point, thermal or spin–orbit terms, and none is a barrier."], "members": [{"member": "3.4 per nm², or 1/2 for each (1×1) cell of the unreconstructed face", "note": "Bonds cut: 3 Si–Si and 3 Si–H. It had 1 of its 4 ligands, and took 3 from other atoms.", "r²SCAN+rVV10": 5.82, "RPBE": 4.79, "rev-vdW-DF2": 5.16, "HSE06": 5.88}, {"member": "5.1 per nm², or 3/4 for each (1×1) cell of the unreconstructed face", "note": "Bonds cut: 3 Si–Si and 3 Si–H. It had 1 of its 4 ligands, and took 3 from other atoms.", "r²SCAN+rVV10": 5.83, "RPBE": 4.77, "rev-vdW-DF2": 5.17, "HSE06": 5.86}, {"member": "6.8 per nm², or 1 for each (1×1) cell of the unreconstructed face", "note": "Bonds cut: 3 Si–Si and 3 Si–H. It had 1 of its 4 ligands, and took 3 from other atoms.", "r²SCAN+rVV10": 5.99, "RPBE": 4.86, "rev-vdW-DF2": 5.31, "HSE06": 5.97}, {"member": "8.5 per nm², or 5/4 for each (1×1) cell of the unreconstructed face", "note": "Bonds cut: 3 Si–Si and 3 Si–H. It had 1 of its 4 ligands, and took 3 from other atoms. With the rest in its lowest known form it would be 4.17 eV in r²SCAN+rVV10.", "r²SCAN+rVV10": 4.42, "RPBE": 3.54, "rev-vdW-DF2": 4.19, "HSE06": 4.39}, {"member": "10.2 per nm², or 3/2 for each (1×1) cell of the unreconstructed face", "note": "Bonds cut: 4 Si–Si and 4 Si–H. It had none of its 4 ligands, and took 4 from other atoms. With the rest in its lowest known form it would be 2.30 eV in r²SCAN+rVV10.", "r²SCAN+rVV10": 3.9, "RPBE": 2.85, "rev-vdW-DF2": 3.54, "HSE06": 3.58}, {"member": "13.5 per nm², or 2 for each (1×1) cell of the unreconstructed face", "note": "Bonds cut: 1 Si–Si and 1 Si–H. It had 3 of its 4 ligands, and took 1 from other atoms.", "r²SCAN+rVV10": 0.21, "RPBE": -0.32, "rev-vdW-DF2": 0.19, "HSE06": -0.05}], "agreement": {"margin": 0.03, "all methods": {"on_each_member's_sign": {"agree": 5, "disagree": 1}, "on_each_pair's_order": {"agree": 14, "disagree": 0, "too_close_to_tell": 1}}, "RPBE against r²SCAN+rVV10": {"on_each_member's_sign": {"agree": 5, "disagree": 1}, "on_each_pair's_order": {"agree": 14, "disagree": 0, "too_close_to_tell": 1}, "mean_difference": -0.947, "mean_absolute_difference_as_percent_of_the_mean_size": 21.7, "mean_absolute_difference_in_changes_between_members_as_percent_of_their_mean_size": 9.9}, "rev-vdW-DF2 against r²SCAN+rVV10": {"on_each_member's_sign": {"agree": 6, "disagree": 0}, "on_each_pair's_order": {"agree": 14, "disagree": 0, "too_close_to_tell": 1}, "mean_difference": -0.435, "mean_absolute_difference_as_percent_of_the_mean_size": 10.0, "mean_absolute_difference_in_changes_between_members_as_percent_of_their_mean_size": 13.5}, "HSE06 against r²SCAN+rVV10": {"on_each_member's_sign": {"agree": 5, "disagree": 1}, "on_each_pair's_order": {"agree": 14, "disagree": 0, "too_close_to_tell": 1}, "mean_difference": -0.09, "mean_absolute_difference_as_percent_of_the_mean_size": 2.8, "mean_absolute_difference_in_changes_between_members_as_percent_of_their_mean_size": 7.7}}}]}